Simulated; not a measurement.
{"formula": "LaPd2Ga3", "space_group": "P6/mmm", "property": "relaxed structure and formation energy", "method": {"name": "r²SCAN", "program": "dft", "known_error": "On alloys and other crystals with few anions or none in our tests, it missed measured formation enthalpies by 0.05 eV per atom and volumes by 1.5% on average."}, "notes": ["A learned potential took the relaxation's first steps, and DFT finished it. No distortion of lower symmetry was looked for, except any that an order of spins or orbitals brings, so the crystal may be unstable against one.", "The hull is built from a list of measured and predicted phases of these elements, in the same method. Most of those were relaxed by a learned potential and then loosely by DFT, which in a few left the potential's cell as it was.", "In our tests the cohesive energies of 22 transition metals missed by 0.4 eV per atom on average, and a compound carries its elements' errors in proportion.", "The states at the Fermi level are averaged over about 0.1 eV.", "Our list of phases has no other structure of this formula, so none was compared."], "values": {"formation_energy_eV_per_atom": -0.801, "energy_above_hull_meV_per_atom": 20, "cohesive_energy_eV_per_atom": 4.24, "band_gap_eV": 0.0, "states_at_fermi_level_per_eV_per_atom": 0.38, "unenhanced_sommerfeld_coefficient_mJ_per_K2_per_mol_of_atoms": 0.89, "density_g_per_cm3": 8.46, "volume_Å3_per_atom": 18.34, "magnetic_order": "none", "dimensions_of_bonding": 3, "is_polar": false, "nearest_neighbours_Å": {"Pd–Ga": 2.66, "La–Pd": 3.14}, "neighbours": {"La": "6 Pd at 3.14 Å and 12 Ga at 3.47 Å", "Pd": "6 Ga at 2.66 Å, 3 La at 3.14 Å and 3 Pd at 3.14 Å", "Ga": "4 Pd at 2.66 Å, 4 Ga at 2.72 Å and 4 La at 3.47 Å [icosahedron]"}, "lowest_mixture_of_other_formulas": [{"formula": "La2Pd3Ga5", "space_group": "Ibam", "share_of_atoms": 0.833, "formation_energy_eV_per_atom": -0.854, "structure_is_from": "Alexandria"}, {"formula": "PdGa", "space_group": "P2_13", "share_of_atoms": 0.167, "formation_energy_eV_per_atom": -0.656, "structure_is_from": "the Materials Project"}], "energy_above_that_mixture_meV_per_atom": 20}, "measured": ["Measured at an unlisted temperature: a = 5.444 Å and c = 4.276 Å (Journal of Physics: Condensed Matter 92, 411, 1993; COD 1527127). The relaxed volume is 0.3% larger.", "Measured: volume 18.29 Å³/atom (diffraction)."], "structure": {"cell": {"a": 5.432, "c": 4.306}, "sites": [["La", "1a", 0, 0, 0], ["Pd", "2c", "1/3", "2/3", 0], ["Ga", "3g", 0.5, 0, 0.5]], "relaxed_in": "r²SCAN", "before_relaxation": {"source": "a measured one from the Crystallography Open Database", "space_group": "P6/mmm", "cell": {"a": 5.444, "c": 4.276}, "sites": [["La", "1a", 0, 0, 0], ["Pd", "2c", "1/3", "2/3", 0], ["Ga", "3g", 0.5, 0, 0.5]]}}, "notes_on_the_results": {"notes": ["The formation energy is relative to double hcp La, fcc Pd (ferromagnetic in r²SCAN, unlike the real metal; the moments lower it by about 10 meV per atom) and α-Ga.", "The relaxed crystal is itself among the listed phases, one from the Materials Project, and the Materials Project or the COD lists a sample in its space group.", "No lower state came from starting with parallel spins."]}, "run_times": {"relaxation_and_ground_state": ["r²SCAN single point, 5 runs (6 atoms): from 4 s (392 k-points, light settings) to 22 s (392 k-points, spin-polarised, light settings) on 4 vCPUs (Intel Xeon), summing to 68 s.", "r²SCAN relaxation (6 atoms, 441 k-points, 5 steps): 16 s on 4 vCPUs (AMD EPYC 9R45).", "r²SCAN single point with band energies (6 atoms, 441 k-points, bands at 166 k-points): 11 s on 4 vCPUs (AMD EPYC).", "Together these used 6.3 vCPU-minutes."]}}